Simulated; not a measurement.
{"formula": "CsNa2Be6(BO3)5", "space_group": "C2", "property": "spin–orbit splittings at the band edges", "method": {"name": "r²SCAN with spin–orbit coupling", "program": "dft", "known_error": "In our tests on 11 semiconductors with no atom heavier than tellurium, r²SCAN's split-off energies were typically 5% under the measured ones (in Carrier and Wei, arXiv:cond-mat/0403409), while its gaps are usually too narrow, and its spin splittings have had only one test against measurement (Sakano et al., arXiv:1205.3005)."}, "notes": ["The bands, and so the gap, were made self-consistent with spin–orbit coupling, with no atom moved.", "The remaining notes are on the crystal's structure and ground state.", "The gap in r²SCAN is typically 20 to 30% too narrow, by our tests."], "values": {"r²SCAN_gap_without_the_coupling_eV": 5.01, "r²SCAN_gap_with_the_coupling_eV": 5.01, "valence_top_at": "Γ", "conduction_bottom_at": "Γ", "valence_spin_splitting_meV": 0, "valence_spin_splitting_coefficient_α_eV_Å": "under 0.05", "conduction_spin_splitting_meV": 0, "conduction_spin_splitting_coefficient_α_eV_Å": "under 0.05"}, "structure": {"cell": {"a": 13.872, "b": 4.418, "c": 10.848, "beta": 103.19}, "sites": [["Cs", "2a", 0, 0.0036, 0], ["Na", "4c", 0.1859, 0.4817, 0.5412], ["Be", "4c", 0.0125, 0.4754, 0.6346], ["Be", "4c", 0.1423, 0.975, 0.7017], ["Be", "4c", 0.2426, 0.4783, 0.0777], ["B", "2b", 0, 0.9692, 0.5], ["B", "4c", 0.1619, 0.4763, 0.8357], ["B", "4c", 0.1661, 0.4908, 0.2758], ["O", "2b", 0, 0.2784, 0.5], ["O", "4c", 0.0538, 0.8116, 0.6011], ["O", "4c", 0.0886, 0.4959, 0.3325], ["O", "4c", 0.1096, 0.3217, 0.7313], ["O", "4c", 0.1553, 0.4941, 0.1478], ["O", "4c", 0.1636, 0.7857, 0.8346], ["O", "4c", 0.2116, 0.3196, 0.9394], ["O", "4c", 0.2386, 0.9826, 0.6422]], "relaxed_in": "r²SCAN", "starting_structure": "a measured one from the Crystallography Open Database"}, "ground_state": {"method": "r²SCAN", "program": "dft", "energy_above_hull_meV_per_atom": 7, "magnetic_order": "none"}, "notes_on_the_results": {"notes": ["Without the coupling, neither edge is a threefold level that lies clear of the other bands, so no split-off energy is given.", "Spins at the valence edge: the band's two branches lie within 1 meV of each other. Near Γ they have no splitting that is linear in k, or one with a coefficient under 0.05 eV Å. The fit gives about 0.018, which is too small to be resolved here.", "Spins at the conduction edge: the band's two branches lie within 1 meV of each other. Near Γ they have no splitting that is linear in k, or one with a coefficient under 0.05 eV Å."]}, "run_times": {"this_property": ["r²SCAN+SOC single point with band energies (29 atoms, 30 k-points, with a search for the band edges over many further k-points): 84 s on 16 vCPUs (AMD EPYC)."]}}